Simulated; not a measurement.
{"formula": "Mg", "space_group": "P6_3/mmc", "property": "a first look at the phonon spectrum and its stability", "method": {"name": "harmonic phonons in a learned potential, starting from the crystal as relaxed in r²SCAN", "program": "the learned potential PET-MAD", "settings": {"potential": "PET-MAD"}, "run_in": "PET-MAD", "by_quantity": ["standard entropy: PET-MAD, harmonic, on a structure that the potential relaxed and DFT didn't, at 298 K", "heat capacity: PET-MAD, harmonic, at constant volume, on a structure that the potential relaxed and DFT didn't, at 298 K", "highest phonon at Γ without LO–TO splitting: PET-MAD, harmonic, on a structure that the potential relaxed and DFT didn't"], "in_general": "The potential, and not DFT, relaxes the crystal. Force constants come from moving each atom in a supercell. A potential has no electric fields or spins, so the LO–TO splitting is missing. In PET-MAD, 14 of 217 non-magnetic crystals known at room temperature have imaginary modes, and nine in ten of the stable ones' entropies lie within 8% of measured ones (CRC Handbook; Robie and Hemingway, 1995). The potential gives the forces, and no DFT is run. Our own scripts relax the crystal, and find the force constants and frequencies at the calculated wavevectors. phonopy interpolates, and the scripts sum over its modes."}, "notes": ["Dispersion: every mode's frequency in cm⁻¹ along three lines from Γ, in the reciprocal axes of the conventional cell, up to the wave that doubles the primitive cell. A point with * is interpolated."], "structure": {"cell": {"a": 3.18, "c": 5.156}, "sites": [["Mg", "2c", "1/3", "2/3", 0.25]], "relaxed_in": "r²SCAN", "starting_structure": "a measured one from the Crystallography Open Database"}, "values": {"has_no_imaginary_phonon_by_a_learned_potential": true, "lowest_optical_phonon_at_Γ_(negative_if_imaginary)_by_a_learned_potential_in_cm⁻¹": 122, "highest_phonon_at_Γ_without_the_LO_shift_by_a_learned_potential_in_cm⁻¹": 257, "lowest_phonon_among_the_waves_that_double_the_cell_(negative_if_imaginary)_by_a_learned_potential_in_cm⁻¹": 91, "most_imaginary_phonon_(negative_or_0_if_there_is_none)_by_a_learned_potential_in_cm⁻¹": 0, "top_of_the_phonon_spectrum_by_a_learned_potential_in_cm⁻¹": 257, "mean_phonon_frequency_by_a_learned_potential_in_cm⁻¹": 174, "ratio_of_the_lowest_phonon_gap's_upper_edge_to_its_lower_(1_if_there_is_no_gap)_by_a_learned_potential": 1, "zero-point_energy_by_a_learned_potential_in_meV_per_atom": 32.4, "vibrational_entropy_at_298_K_by_a_learned_potential_in_J/(K·mol_of_atoms)": 31.2, "harmonic_heat_capacity_at_298_K_by_a_learned_potential_in_J/(K·mol_of_atoms)": 23.4}, "notes_on_the_results": {"notes": ["Harmonic phonons in the learned potential PET-MAD, which learned r²SCAN, from moving each atom in a supercell at least 12 Å across. The potential itself relaxed the crystal, to 22.77 Å³ per atom, and every value here is for that structure, which DFT didn't relax.", "Stability: no mode is imaginary at the wavevectors that were calculated, and the interpolation finds none between them, though it can miss a weak instability to a uniform strain.", "At Γ the optical modes are at 122 (×2) and 257 cm⁻¹. No mode elsewhere is higher.", "On the zone's boundary, where a wave doubles the cell, the lowest mode at each point is 91 cm⁻¹ at A, 127 cm⁻¹ at M and 161 cm⁻¹ at L. The softest moves the atoms mostly perpendicular to c.", "The spectrum has no gap wider than 6 cm⁻¹.", "The mean frequency is 174 cm⁻¹. At 298 K the root-mean-square displacement along one axis, averaged over all directions, is 0.122 Å.", "The zero-point energy is 32.4 meV per atom, and the vibrational free energy, with it, is −14 meV per atom at 298 K, −141 at 600 K and −369 at 1000 K. At 298 K the entropy is 31.2 and the heat capacity at constant volume 23.4 J/(K·mol of atoms), which is 94% of 3R. These leave out anharmonicity, thermal expansion and any part of the electrons or spins.", "Along (ζ, 0, 0), ζ = 0: 0 (×3), 122 (×2), 257; ζ = 1/8*: 45, 48, 90, 135, 148, 251; ζ = 1/4: 86, 90, 161, 165, 195, 236; ζ = 3/8*: 116, 123, 184, 215, 217, 230; ζ = 1/2: 127, 138, 193, 205, 233, 242.", "Along (ζ, ζ, 0), ζ = 0: as above; ζ = 1/6*: 102, 114, 149, 196, 202, 230; ζ = 1/4: 140, 162, 181, 202, 222, 228; ζ = 1/3*: 172 (×2), 197, 201 (×2), 231; ζ = 1/2: 127, 138, 193, 205, 233, 242.", "Along (0, 0, ζ), ζ = 0: as above; ζ = 1/8*: 27 (×2), 53, 120 (×2), 252; ζ = 1/4: 52 (×2), 104, 114 (×2), 239; ζ = 3/8*: 74 (×2), 104 (×2), 150, 218; ζ = 1/2: 91 (×4), 188 (×2)."]}, "run_times": {"this_calculation": ["The learned potential PET-MAD, relaxation, and finite-displacement phonons in a supercell (128 atoms, 12 displacements): 18 s on 4 vCPUs (AMD EPYC).", "phonopy, phonon spectrum and thermal properties from given force constants (2 atoms): 2 s on 4 vCPUs (Intel Xeon).", "phonopy, phonon dispersion from given force constants (2 atoms): 2 s on 4 vCPUs (Intel Xeon).", "Together these used 88 vCPU-seconds."]}}